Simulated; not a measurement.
{"formula": "BaLa2Sc2O7", "space_group": "P4_2/mnm", "property": "point defect", "of": {"defect": "La on Sc's site"}, "method": {"name": "HSE06 supercell at one k-point, with the atoms held where r²SCAN left them after a search in PBEsol, and corrected for its size", "program": "VASP 6.6.1, with our DFT code for the band gap and the permittivities, and pydefect 0.10.1 for the correction", "known_error": "This sort of defect wasn't checked systematically, but donors' levels deeper than 0.1 eV were 0.3 eV from measured ones on average, and anion vacancies' 0.5 eV; it binds localised holes less deeply than our study in r²SCAN, by up to 2 eV in the widest gaps."}, "notes": ["Where La has a partly filled d or f shell, its levels are less sure, since its structures and spins come from semilocal functionals, and a hybrid too can misplace such a shell. Much of the conduction-band bottom lies on La, whose 4f levels r²SCAN misplaces, so the defect's levels are less sure than usual.", "An electron that might trap itself beside it wasn't sought. This La has no valence electron left to give once the defect's charge is 0, so at +2 the further holes are on the host's atoms. Only the nearest neighbours are listed, so longer bonds may be left out.", "The remaining notes are on the crystal's structure and ground state.", "The gap in r²SCAN is typically 20 to 30% too narrow, by our tests."], "caution": "Some of these results are doubtful; see the notes after them.", "values": {"host_band_gap_eV": 5.33, "stable_charges": [2, 1, 0], "transition_levels": [{"charges": "+2/+1", "above_valence_band_eV": 0.5, "below_conduction_band_eV": 4.83}, {"charges": "+1/0", "above_valence_band_eV": 0.5, "below_conduction_band_eV": 4.83}]}, "structure": {"cell": {"a": 5.824, "c": 20.663}, "sites": [["Ba", "4f", 0.2418, 0.2418, 0], ["La", "8j", 0.23, 0.23, 0.1836], ["Sc", "8j", 0.2443, 0.2443, 0.4007], ["O", "4e", 0, 0, 0.0942], ["O", "4e", 0, 0, 0.376], ["O", "4g", 0.2813, 0.7187, 0], ["O", "8h", 0, 0.5, 0.11], ["O", "8j", 0.305, 0.305, 0.2921]], "relaxed_in": "r²SCAN", "starting_structure": "a calculated one from the Materials Project"}, "ground_state": {"method": "r²SCAN", "program": "our DFT code", "energy_above_hull_meV_per_atom": 0, "magnetic_order": "none"}, "notes_on_the_results": {"notes": ["Charges from +2 to −2 were calculated, in a supercell of 192 atoms whose images lie 11.6 Å apart. There, at one mean-value k-point, away from Γ, VASP relaxed 17 defect structures with PBEsol, and then, with r²SCAN, the best at each charge that the defect held. A relaxation stops, often at its first step in the second functional, once it is predicted to gain under 4 meV more in the first or 8 meV in the second, and that gain is counted. One that runs out of steps may have up to 50 meV left. The size correction (after Kumagai and Oba) uses a static permittivity of 25.", "VASP then ran HSE06 on three of the defect's structures and on the perfect cell, with the atoms held. Those are the states that were stable in r²SCAN or might become so, with any other spin that lay lowest in PBEsol but that neither of the two could hold, and the hybrid hasn't tested any other charge. The valence-band top is the perfect cell's highest level, moved by r²SCAN's step from its k-point to the true top, and the gap of 5.3 eV is HSE06's by our DFT code.", "As the Fermi level rises through the gap, the defect's charge goes from +2 to +1, then 0. (+2/+1) lies 0.50 eV above the valence-band top and 4.83 eV below the conduction-band bottom. (+1/0) lies 0.50 eV above the valence-band top and 4.83 eV below the conduction-band bottom. No negative state was found to be stable in the gap.", "Counting from the valence-band top, the study from r²SCAN's energies, in the same gap, has (+2/+1) unsettled at 0.02 eV; (+1/0) at 0.75 eV. That study's energy at a charge of +1 isn't plain r²SCAN's, whose self-interaction tends to spread a carrier. The trapped hole's energy is taken from its orbital, as calculated in the same structure without that carrier.", "At a charge of 0, it has 6 O at 2.27 to 2.59 Å, where Sc had 6 O at 2.06 to 2.30 Å. At a charge of +1, with one unpaired electron and 86% of the atoms' spin on two O, it has 6 O at 2.25 to 2.54 Å, where Sc had 6 O at 2.06 to 2.30 Å. At a charge of +2, it has 7 O at 2.27 to 2.49 Å, where Sc had 6 O at 2.06 to 2.30 Å, and 2 O atoms have moved 2.0 to 2.7 Å off their sites, and two O have formed a bond of 1.48 Å.", "At a charge of +2, HSE06 leaves a force of 0.8 eV/Å, net of any in the perfect cell, on an atom, so that state might gain up to some tenths of an eV by relaxing. With self-interaction taken out, the study in r²SCAN traps a hole 0.75 eV from the valence-band top, at a charge of +1. Methods can differ by half an eV or more on such a carrier, even on one structure.", "The charge +1 is stable by only 0.01 eV, which is within this method's error, so it may not be stable at all. In the study in r²SCAN, the last hole at a charge of +2 is bound hardly more deeply, if at all, than one that traps itself in the perfect crystal, which gains 0.51 eV with its self-interaction avoided. So it may belong or pass to the host, and that charge may not be stable. HSE06 often makes so wide a gap too narrow, by a few tenths of an eV or, in the widest, by over 2 eV, so levels may lie further from one edge or both than is given, and one just inside the true gap may be missed."]}, "run_times": {"this_property": ["Our DFT code, r²SCAN single point (48 atoms, 16 k-points): 43 s on 4 vCPUs (Intel Xeon).", "Our DFT code, HSE06 single point with band energies (48 atoms, 16 k-points, bands at 2 k-points): 7.2 min on 32 vCPUs (Intel Xeon).", "Our DFT code, r²SCAN single point with band energies (48 atoms, 36 k-points, bands at 4 k-points): 24 s on 16 vCPUs (Intel Xeon).", "Our DFT code, r²SCAN DFPT Γ-point phonons, permittivity and Born charges with their ground state (48 atoms, 16 k-points, 16-point k-mesh for the field's response in a reduced basis): 25 min on 16 vCPUs (AMD EPYC).", "pydefect, finite-size charge corrections, 24 runs: 2 to 14 s each on 4 vCPUs, summing to 1.9 min.", "Its runs, timed or not, include those on the perfect crystal, and the semilocal search for the defect's structures."]}}